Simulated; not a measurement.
{"formula": "K2CuHgF6", "space_group": "I4/m", "property": "relaxed structure and formation energy", "method": {"name": "r²SCAN+U (U = 3 eV on Cu)", "program": "dft", "known_error": "On oxides, oxysalts and halides of mono- and divalent Cu in our tests, each left out of the fit of its elements' energies, it missed measured formation enthalpies by 0.02 eV per atom on average. Its competing phases and elements may have used any of our builds. Put on one zero, their energies agreed within 0.13 meV per atom in nine of ten, but about one magnetic run in fifty ended in another state."}, "notes": ["A learned potential took the relaxation's first steps, and DFT finished it. No distortion of lower symmetry was looked for, except any that an order of spins or orbitals brings, so the crystal may be unstable against one.", "The values with spin–orbit coupling rest on a further run, with no atom moved and the spins started along c. All the others leave it out.", "The hull is built from a list of measured and predicted phases of these elements, in the same method. Most of those were relaxed by a learned potential and then loosely by DFT, which in a few left the potential's cell as it was.", "The energies of the metals with a U, and of O₂, F₂ and Cl₂, each have a shift that is fitted to measured formation enthalpies.", "A label such as F1 counts that element's sites, in the structure's order.", "The formation energy is relative to bcc K, Cu's fitted energy, solid Hg and F₂'s fitted energy.", "Our list of phases has no other structure of this formula, so none was compared.", "Its gap is called direct or indirect in the zone of the magnetic cell, which is twice as large as the crystal's primitive cell and folds its bands.", "In our tests on five chlorides and bromides, the gap in r²SCAN with a U was up to 1.5 eV too narrow. We have tested no fluoride, whose gap may be several eV too narrow.", "r²SCAN+U can choose the wrong magnetic order, or give one to a crystal that really has none."], "caution": "Some of these results are doubtful; see the notes after them.", "values": {"formation_energy_eV_per_atom": -2.29, "energy_above_hull_meV_per_atom": 13, "band_gap_eV": 2.54, "gap_is_direct": true, "least_direct_gap_eV": 2.54, "density_g_per_cm3": 4.94, "volume_Å3_per_atom": 15.34, "magnetic_order": "antiferromagnetic", "kind_of_order_is_decided_in_this_method": true, "net_moment_μB_per_formula_unit": 0.0, "formation_energy_with_spin_orbit_eV_per_atom": -2.285, "band_gap_with_spin_orbit_eV": 2.5, "dimensions_of_bonding": 3, "is_polar": false, "nearest_neighbours_Å": {"Cu–F": 1.91, "Hg–F": 2.16, "K–F": 2.72}, "neighbours": {"K": "8 F (4 at 2.72 and 4 at 2.94 Å) [4 more F at 3.43 Å]", "Cu": "6 F (4 at 1.91 and 2 at 2.30 Å) [CuF₆ octahedron, uneven bonds]", "Hg": "6 F (2 at 2.16 and 4 at 2.37 Å) [HgF₆ octahedron]", "F1": "1 Hg at 2.16 Å, 1 Cu at 2.30 Å (Hg–F–Cu 180°) and 4 K at 2.94 Å", "F2": "1 Cu at 1.91 Å, 1 Hg at 2.37 Å (Cu–F–Hg 151°) and 2 K at 2.72 Å"}, "shortest_distances_of_other_pairs_Å": {"K–Cu": 3.68, "K–Hg": 3.68}, "lowest_mixture_of_other_formulas": [{"formula": "KCuF3", "space_group": "I4/mcm", "share_of_atoms": 0.5, "formation_energy_eV_per_atom": -2.417, "structure_is_from": "the Materials Project"}, {"formula": "KHgF3", "space_group": "Pmma", "share_of_atoms": 0.5, "formation_energy_eV_per_atom": -2.19, "structure_is_from": "Alexandria"}], "energy_above_that_mixture_meV_per_atom": 13}, "structure": {"cell": {"a": 5.868, "c": 8.908}, "sites": [["K", "4d", 0, 0.5, 0.25], ["Cu", "2a", 0, 0, 0], ["Hg", "2b", 0, 0, 0.5], ["F", "4e", 0, 0, 0.2577], ["F", "8h", 0.1579, 0.2851, 0]], "relaxed_in": "r²SCAN+U (U = 3 eV on Cu)", "before_relaxation": {"source": "a calculated one from the Open Quantum Materials Database", "space_group": "I4/m", "cell": {"a": 5.817, "c": 8.628}, "sites": [["K", "4d", 0, 0.5, 0.25], ["Cu", "2a", 0, 0, 0], ["Hg", "2b", 0, 0, 0.5], ["F", "4e", 0, 0, 0.2381], ["F", "8h", 0.1706, 0.2918, 0]]}}, "notes_on_the_results": {"notes": ["Through its 6 F, Cu shares corners with 6 Hg. Through its 6 F, Hg shares corners with 6 Cu. That count leaves out K.", "Occupations of the d shells' natural orbitals, out of 1 for each spin, with U = 3 eV on Cu: Cu, majority 1.00 × 2, 0.99 × 3 and minority 1.00 × 2, 0.99, 0.98, 0.23.", "The electrons with a U may settle in several states, and this is the lowest that a search found in this cell."]}, "run_times": {"relaxation_and_ground_state": ["The learned potential PET-MAD, first guess at the structure, which DFT may not use (10 atoms): 17 s on 4 vCPUs (AMD EPYC).", "r²SCAN+U single point, 9 runs: from 5 s (10 atoms, 4×4×4 k-mesh, light settings) to 41 s (10 atoms, 245 k-points, spin-polarised) on 4 vCPUs (Intel Xeon), summing to 3.0 min.", "r²SCAN+U single point, 3 runs (spin-polarised): from 10 s (20 atoms, 32 k-points, light settings) to 37 s (20 atoms, 216 k-points) on 16 vCPUs (Intel Xeon), summing to 57 s.", "r²SCAN+U search for the lowest filling of the orbitals, 2 runs (spin-polarised, light settings): 8 s (10 atoms, 16 k-points) and 18 s (20 atoms, 8 k-points) on 4 vCPUs (Intel Xeon).", "r²SCAN+U relaxation (10 atoms, 4×4×4 k-mesh, spin-polarised, 7 steps): 22 s on 4 vCPUs (Intel Xeon).", "r²SCAN+U single point with band energies, 3 runs (20 atoms, spin-polarised): from 10 s (30 k-points, bands at 10 k-points) to 1.7 min (216 k-points, bands at 77 k-points) on 16 vCPUs (Intel Xeon), summing to 3.3 min.", "r²SCAN+U+SOC single point with band energies (20 atoms, 30 k-points, bands at 10 k-points): 54 s on 16 vCPUs (Intel Xeon).", "Together these used 99 vCPU-minutes."]}}